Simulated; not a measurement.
{"formula": "Y2MnCoGe2C", "space_group": "Cm", "property": "band gap", "method": {"name": "HSE06, without phonons or spin–orbit coupling", "program": "dft", "known_error": "In our tests HSE06 closed several narrow gaps, of up to 0.3 eV, and an optical one of 0.75 eV. A zero can also be false where the real crystal has a lower symmetry."}, "notes": ["The remaining notes are on the crystal's structure and ground state.", "r²SCAN puts the magnetic metals Cr, Fe and Co too low in energy beside many of their compounds, so one that has been made can seem unstable, most of all where that element is among its competing phases.", "r²SCAN can give a metal moments that are too large, or that the real one lacks, and can choose the wrong order."], "structure": {"cell": {"a": 10.789, "b": 3.909, "c": 6.907, "beta": 127.31}, "sites": [["Y", "2a", 0, 0, 0], ["Y", "2a", 0.1257, 0, 0.579], ["Mn", "2a", 0.3659, 0, 0.206], ["Co", "2a", 0.7592, 0, 0.3723], ["Ge", "2a", 0.4054, 0, 0.5962], ["Ge", "2a", 0.7087, 0, 0.975], ["C", "2a", 0.5659, 0, 0.2927]], "relaxed_in": "r²SCAN", "starting_structure": "a calculated one from the Open Quantum Materials Database"}, "values": {"band_gap_eV": 0.0}, "ground_state": {"method": "r²SCAN", "program": "dft", "energy_above_hull_meV_per_atom": 8, "band_gap_eV": 0.0, "magnetic_order": "antiferromagnetic"}, "run_times": {"this_property": ["HSE06 single point with band energies (14 atoms, 80 k-points, bands at 9 k-points, spin-polarised): 22 min on 16 vCPUs (AMD EPYC).", "HSE06 single point (14 atoms, 80 k-points, spin-polarised): 16 min on 16 vCPUs (AMD EPYC).", "Together these used 10 vCPU-hours."]}}